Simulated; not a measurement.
{"formula": "LiSn(NH2)3", "space_group": "P2_1/c", "property": "one free layer's structure and bands, and the energy to peel it off the crystal", "method": {"name": "r²SCAN+rVV10, with HSE06 for the gap that is marked so", "program": "dft", "known_error": "In our tests its exfoliation energies lay within the wide scatter of measurements for three crystals and 35% under the one measurement for a fourth, the gaps of 11 monolayers were on average a fifth narrower than tunnelling spectra give on a substrate (which itself narrows them), and the ionisation energies of three dichalcogenides were within 0.15 eV of the usual values on a substrate, so that with the narrow gaps their affinities came out 0.4 to 0.6 eV too large, while wide-gap BN's ionisation energy was 1.5 eV too small. Those tests were all without HSE06."}, "notes": ["The layers touch through hydrogen atoms and may be held by hydrogen bonds, which hold none of the crystals in our tests.", "X lies along the layer's a, and Y along its b.", "Here k is in the reciprocal vectors of the layer's cell.", "The layer's other figures leave out spin–orbit coupling.", "The shortest contact between the crystal's layers is H–H.", "The layer was relaxed with about 14 Å of vacuum between its images, keeping its symmetry, and wasn't tested for distortions or unstable vibrations.", "The space group and the ground state are the bulk crystal's, as are the sizes of the errors in the later notes, though their warnings about the method hold for the layer too.", "The remaining notes are on the crystal's structure and ground state.", "The gap in r²SCAN+rVV10 is typically 20 to 30% too narrow, by our tests."], "caution": "Some of these results are doubtful; see the notes after them.", "values": {"exfoliation_energy_meV_per_Å2": null, "layer_band_gap_eV": null, "layer_spacing_in_the_crystal_Å": 5.65, "shortest_contact_between_layers_Å": 2.2}, "structure": {"free_layer": {"layer_group_in_its_standard_setting": "p2_1/b11", "cell": {"a": 7.253, "b": 11.61, "gamma": 90.0}, "columns": ["element", "x", "y", "height_Å"], "atoms": [["Li", 0.516, 0.4164, -0.762], ["Li", 0.984, 0.9164, -0.762], ["Li", 0.016, 0.0836, 0.762], ["Li", 0.484, 0.5836, 0.762], ["Sn", 0.1487, 0.6295, -1.032], ["Sn", 0.3513, 0.1295, -1.032], ["Sn", 0.6487, 0.8705, 1.032], ["Sn", 0.8513, 0.3705, 1.032], ["N", 0.0622, 0.0808, -1.376], ["N", 0.4378, 0.5808, -1.376], ["N", 0.1945, 0.8117, -1.294], ["N", 0.3055, 0.3117, -1.294], ["N", 0.7265, 0.855, -1.035], ["N", 0.7735, 0.355, -1.035], ["N", 0.2265, 0.645, 1.035], ["N", 0.2735, 0.145, 1.035], ["N", 0.6945, 0.6883, 1.294], ["N", 0.8055, 0.1883, 1.294], ["N", 0.5622, 0.4192, 1.376], ["N", 0.9378, 0.9192, 1.376], ["H", 0.0527, 0.0478, -2.317], ["H", 0.4473, 0.5478, -2.317], ["H", 0.2183, 0.827, -2.283], ["H", 0.2817, 0.327, -2.283], ["H", 0.6402, 0.8998, -1.642], ["H", 0.8598, 0.3998, -1.642], ["H", 0.5127, 0.655, -1.434], ["H", 0.9873, 0.155, -1.434], ["H", 0.7281, 0.7725, -1.373], ["H", 0.7719, 0.2725, -1.373], ["H", 0.1853, 0.3351, -0.838], ["H", 0.3147, 0.8351, -0.838], ["H", 0.6853, 0.1649, 0.838], ["H", 0.8147, 0.6649, 0.838], ["H", 0.2281, 0.7275, 1.373], ["H", 0.2719, 0.2275, 1.373], ["H", 0.0127, 0.845, 1.434], ["H", 0.4873, 0.345, 1.434], ["H", 0.1402, 0.6002, 1.642], ["H", 0.3598, 0.1002, 1.642], ["H", 0.7183, 0.673, 2.283], ["H", 0.7817, 0.173, 2.283], ["H", 0.5527, 0.4522, 2.317], ["H", 0.9473, 0.9522, 2.317]], "relaxed_in": "r²SCAN+rVV10"}, "bulk_crystal": {"cell": {"a": 7.978, "b": 7.034, "c": 11.637, "beta": 134.88}, "sites": [["Li", "4e", 0.122, 0.012, 0.4703], ["Sn", "4e", 0.2041, 0.6451, 0.7275], ["N", "4e", 0.1617, 0.2226, 0.9267], ["N", "4e", 0.2511, 0.6978, 0.9307], ["N", "4e", 0.2537, 0.5589, 0.1974], ["H", "4e", 0.1969, 0.6679, 0.4245], ["H", "4e", 0.2078, 0.2171, 0.8647], ["H", "4e", 0.2753, 0.1362, 0.0245], ["H", "4e", 0.2891, 0.0191, 0.7863], ["H", "4e", 0.4072, 0.5486, 0.2256], ["H", "4e", 0.4267, 0.6944, 1.0355]], "relaxed_in": "r²SCAN+rVV10", "starting_structure": "a calculated one from the Materials Project"}}, "ground_state": {"method": "r²SCAN+rVV10", "program": "dft", "energy_above_hull_meV_per_atom": 0, "magnetic_order": "none"}, "notes_on_the_results": {"notes": ["The state of the free layer is in doubt, since its cell was still changing at our limit on its steps. So the relaxed layer's figures are unreliable, and none is given as a value. Its structure is given as its runs left it.", "The layer's gap comes out indirect, with its valence top at a point near k = (0.21, 0.29) and its conduction bottom at a point 0.3 of the way from Γ to Y, but by under 0.1 eV, too little for the method to settle.", "In HSE06, by the DFT code, at the same positions and without spin–orbit coupling, the layer's gap is 3.98 eV, direct or nearly so. The crystal's gap in HSE06 is 3.72 eV.", "In the DFT code's r²SCAN+rVV10, the layer's gap is 3.52 eV with spin–orbit coupling and 3.53 eV without."]}, "run_times": {"this_property": ["r²SCAN+rVV10 single point, 14 runs (44 atoms): from 7 s (40 k-points) to 19 s (8 k-points, cell with vacuum) on 16 vCPUs (AMD EPYC), summing to 2.4 min.", "r²SCAN+rVV10 relaxation in a fixed cell, 14 runs (44 atoms): from 15 s (8 k-points, cell with vacuum, 4 steps) to 37 s (8 k-points, cell with vacuum, 6 steps) on 16 vCPUs (AMD EPYC), summing to 5.8 min.", "r²SCAN+rVV10 single point with band energies, 6 runs (44 atoms, cell with vacuum): from 20 s (6 k-points, bands at 17 k-points) to 59 s (8 k-points, bands at 43 k-points) on 16 vCPUs (AMD EPYC), summing to 3.8 min.", "HSE06 single point with band energies (44 atoms, 4 k-points, bands at 3 k-points, cell with vacuum): 43 s on 32 vCPUs (AMD EPYC).", "HSE06 single point with band energies (44 atoms, 12 k-points, bands at 3 k-points): 32 s on 16 vCPUs (AMD EPYC).", "r²SCAN+rVV10+SOC single point with band energies (44 atoms, 6 k-points, bands at 16 k-points, cell with vacuum): 73 s on 16 vCPUs (AMD EPYC).", "Together these used 4.0 vCPU-hours."]}}